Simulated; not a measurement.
{"formula": "LaBi2Sb", "space_group": "P4/mmm", "property": "orbital make-up of the electronic states", "method": {"name": "r²SCAN+rVV10, with Löwdin's projections of the states", "program": "our DFT code", "known_error": "In our tests on 61 crystals, our DFT code and VASP agreed within 0.05 eV on a centre and 1 point on a share nine times in ten, but another choice of orbitals often changes a share by 10 to 60% of itself, and typically moves a centre by 0.1 eV, or by 0.3 for an early metal's d and 0.7 for a metal's p."}, "notes": ["Our DFT code projects the states on free atoms' orbitals, made orthogonal by Löwdin's method, and our own script averages over energy, so counts and shares are approximate.", "A shell's centre is the mean energy of the middle 80% of its filled states, over all its element's atoms, and its marks are the means around their 10% and 90% points. Its count includes its share of the bonds, so a formally empty shell has one too.", "Energies are from the Fermi level, and states are counted down to −12 eV, or −17 for La 5d, Bi 6s, Bi 6p, Sb 5s and Sb 5p. A shell may have gaps between its marks, so its centre is a mean and needn't be a level. Weight in a distant band can pull a mark far out, and the centre too.", "Densities of states are of both spins, and are converged to about 5%, except beside narrow peaks and in dips. Those at the Fermi level are averaged over about 0.1 eV, so beside a steep edge they take in its tail.", "The rest of the states lies in shells that aren't named, such as most elements' outer s, or in no orbital, as between the atoms. Most metals' empty p shells aren't projected on, so their neighbours' counts and shares take in part of that weight.", "The d shell of La is wide enough to take in part of the neighbours' states, so its weight in the filled states and at the Fermi level can be too high.", "The f shell of La is empty in the free atom, so its count is mixed in from other states, and its weight in the filled states and at the Fermi level depends much on the projection.", "These states are calculated without spin–orbit coupling, which would split Bi 6p and Sb 5p."], "values": {"filled_shells": {"La 5d": {"electrons_per_atom": 2.1, "centre_eV": null, "lower_mark_eV": null, "upper_mark_eV": -0.6}, "La 4f": {"electrons_per_atom": 0.3, "centre_eV": -1.17, "lower_mark_eV": -4.2, "upper_mark_eV": -0.2}, "Bi 6s": {"electrons_per_atom": 1.8, "centre_eV": -10.95, "lower_mark_eV": -12.4, "upper_mark_eV": -6.0}, "Bi 6p": {"electrons_per_atom": 3.1, "centre_eV": -2.79, "lower_mark_eV": -6.1, "upper_mark_eV": -0.6}, "Sb 5s": {"electrons_per_atom": 1.7, "centre_eV": -9.15, "lower_mark_eV": -10.2, "upper_mark_eV": -5.1}, "Sb 5p": {"electrons_per_atom": 3.3, "centre_eV": -2.69, "lower_mark_eV": -4.9, "upper_mark_eV": -0.7}}, "states_at_the_fermi_level_per_eV_per_atom": 0.59, "mean_states_per_eV_per_atom_in_ranges_from_the_fermi_level": {"−1.5 to 0 eV": 0.6, "−0.3 to 0 eV": 0.52, "0 to 0.3 eV": 0.54, "0 to 1.5 eV": 0.56}, "shares_at_the_fermi_level_percent": {"Bi 6p": 43, "Sb 5p": 22, "La 5d": 19, "La 4f": 7, "Bi 6s": 3, "Sb 5s": 1, "the rest": 4}, "states_at_the_fermi_level_per_eV_per_atom_of_its_element": {"La 5d": 0.44, "La 4f": 0.17, "Bi 6s": 0.04, "Bi 6p": 0.51, "Sb 5s": 0.033, "Sb 5p": 0.51}}, "structure": {"cell": {"a": 4.8, "c": 5.196}, "sites": [["La", "1a", 0, 0, 0], ["Bi", "2e", 0, 0.5, 0.5], ["Sb", "1c", 0.5, 0.5, 0]], "relaxed_in": "r²SCAN+rVV10", "starting_structure": "a calculated one from the Alexandria database"}, "ground_state": {"method": "r²SCAN+rVV10", "program": "our DFT code", "energy_above_hull_meV_per_atom": 105, "magnetic_order": "none"}, "notes_on_the_results": {"notes": ["Part of La 5d lies far down, among the s bands, which pull its lower mark down to −9.6 eV, and can pull its centre too, which comes out at −3.03 eV, so neither is given as a value.", "Within 1.5 eV of the Fermi level the density of states, per eV and atom and averaged over about 0.1 eV, is highest (1.01) at the upper end of that range. Within 1.5 eV of the Fermi level it is lowest (0.43) at +0.45 eV."]}, "run_times": {"this_property": ["Our DFT code, r²SCAN+rVV10 single point with density of states (4 atoms, 448 k-points, 2,548-point k-mesh for the density of states): 27 s on 4 vCPUs (AMD EPYC)."]}}